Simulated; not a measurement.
{"formula": "La2PtAuGe4", "space_group": "Amm2", "property": "relaxed structure and formation energy", "method": {"name": "r²SCAN", "program": "dft", "known_error": "On alloys and other crystals with few anions or none in our tests, it missed measured formation enthalpies by 0.05 eV per atom and volumes by 1.5% on average. Its competing phases and elements may have used any of our builds. Put on one zero, their energies agreed within 0.13 meV per atom in nine of ten, but about one magnetic run in fifty ended in another state."}, "notes": ["A learned potential took the relaxation's first steps, and DFT finished it. No distortion of lower symmetry was looked for, except any that an order of spins or orbitals brings, so the crystal may be unstable against one.", "The values with spin–orbit coupling rest on a further run, with no atom moved. All the others leave it out.", "The hull is built from a list of measured and predicted phases of these elements, in the same method. Most of those were relaxed by a learned potential and then loosely by DFT, which in a few left the potential's cell as it was.", "In our tests the cohesive energies of 22 transition metals missed by 0.4 eV per atom on average, and a compound carries its elements' errors in proportion.", "The states at the Fermi level are averaged over about 0.1 eV.", "A label such as La1 counts that element's sites, in the structure's order.", "The formation energy is relative to double hcp La, fcc Pt, fcc Au and diamond Ge.", "Our list of phases has no other structure of this formula, so none was compared."], "structure": {"cell": {"a": 4.464, "b": 4.458, "c": 17.469}, "sites": [["La", "2a", 0, 0, 0], ["La", "2b", 0.5, 0, 0.2138], ["Pt", "2a", 0, 0, 0.7888], ["Au", "2b", 0.5, 0, 0.4353], ["Ge", "2a", 0, 0, 0.3555], ["Ge", "2a", 0, 0, 0.647], ["Ge", "2b", 0.5, 0, 0.5784], ["Ge", "2b", 0.5, 0, 0.8558]], "relaxed_in": "r²SCAN", "before_relaxation": {"source": "a calculated one from the Open Quantum Materials Database", "space_group": "Amm2", "cell": {"a": 4.491, "b": 4.447, "c": 17.615}, "sites": [["La", "2a", 0, 0, 0], ["La", "2b", 0.5, 0, 0.2131], ["Pt", "2a", 0, 0, 0.7867], ["Au", "2b", 0.5, 0, 0.4358], ["Ge", "2a", 0, 0, 0.3548], ["Ge", "2a", 0, 0, 0.6456], ["Ge", "2b", 0.5, 0, 0.5784], ["Ge", "2b", 0.5, 0, 0.8547]]}}, "values": {"formation_energy_eV_per_atom": -0.86, "energy_above_hull_meV_per_atom": 11, "cohesive_energy_eV_per_atom": 4.92, "band_gap_eV": 0.0, "states_at_fermi_level_per_eV_per_atom": 0.35, "unenhanced_sommerfeld_coefficient_mJ_per_K2_per_mol_of_atoms": 0.82, "density_g_per_cm3": 9.18, "volume_Å3_per_atom": 21.72, "magnetic_order": "none", "formation_energy_with_spin_orbit_eV_per_atom": -0.866, "band_gap_with_spin_orbit_eV": 0.0, "states_at_fermi_level_with_spin_orbit_per_eV_per_atom": 0.35, "dimensions_of_bonding": 3, "is_polar": true, "nearest_neighbours_Å": {"Pt–Ge": 2.48, "Au–Ge": 2.5, "La–Ge": 3.25, "La–Au": 3.35}, "neighbours": {"La1": "4 Au at 3.35 Å and 10 Ge (4 at 3.37, 2 at 3.40 and 4 at 3.44 Å)", "La2": "10 Ge at 3.25 to 3.36 Å and 4 Pt at 3.42 Å", "Pt": "5 Ge (1 at 2.48 and 4 at 2.52 Å) and 4 La at 3.42 Å", "Au": "5 Ge (1 at 2.50 and 4 at 2.63 Å) and 4 La at 3.35 Å", "Ge1 and Ge4": "2 Pt at 2.52 Å, 2 Au at 2.63 Å, 4 Ge at 3.15 Å and 4 La at 3.33 to 3.37 Å", "Ge2": "1 Pt at 2.48 Å, 2 Ge at 2.53 Å and 6 La (4 at 3.36 and 2 at 3.40 Å)", "Ge3": "1 Au at 2.50 Å, 2 Ge at 2.53 Å and 6 La (2 at 3.25 and 4 at 3.44 Å)"}, "lowest_mixture_of_other_formulas": [{"formula": "LaPtGe2", "space_group": "Cmcm", "share_of_atoms": 0.5, "formation_energy_eV_per_atom": -1.011, "structure_is_by_analogy": true}, {"formula": "LaAuGe", "space_group": "P6_3mc", "share_of_atoms": 0.375, "formation_energy_eV_per_atom": -0.977, "structure_is_from": "the Materials Project"}, {"formula": "Ge", "share_of_atoms": 0.125}], "energy_above_that_mixture_meV_per_atom": 11}, "notes_on_the_results": {"notes": ["No lower state came from starting with parallel spins."]}, "run_times": {"relaxation_and_ground_state": ["The learned potential PET-MAD, first guess at the structure, which DFT may not use (8 atoms): 13 s on 4 vCPUs (AMD EPYC).", "r²SCAN single point, 5 runs (8 atoms): from 16 s (216 k-points, light settings) to 39 s (540 k-points) on 4 vCPUs (AMD EPYC), summing to 2.2 min.", "r²SCAN relaxation, 2 runs (8 atoms): 13 s (216 k-points, 5 steps) and 23 s (540 k-points, 4 steps) on 16 vCPUs (AMD EPYC).", "r²SCAN single point with band energies (8 atoms, 280 k-points, bands at 238 k-points): 15 s on 16 vCPUs (AMD EPYC).", "r²SCAN single point with density of states (8 atoms, 100 k-points, 800-point k-mesh for the density of states): 28 s on 4 vCPUs (AMD EPYC).", "r²SCAN+SOC single point with density of states (8 atoms, 100 k-points, 800-point k-mesh for the density of states): 36 s on 16 vCPUs (AMD EPYC).", "Together these used 35 vCPU-minutes."]}}